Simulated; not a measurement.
{"formula": "K2NaI3", "space_group": "Immm", "property": "electric field gradients and quadrupole couplings", "method": {"name": "r²SCAN+rVV10", "program": "dft", "known_error": "In our tests on 74 crystals, 83 quadrupole couplings of various elements lay typically 10% from the measured ones, and within 25% four times in five, though small ones can be far off."}, "notes": ["The gradients are for atoms at rest. Vzz is the tensor's principal value of largest size. A coupling is the size of eQVzz/h, for the isotope's tabulated quadrupole moment Q (Stone, IAEA, INDC(NDS)-0833, 2021). A site's number counts its element's sites in the structure's order.", "Spin–orbit coupling is left out, which can move the gradients at and beside I. In our tests it moved some heavy elements' by next to nothing, and Bi's in Bi₂Se₃ by over half.", "The remaining notes are on the crystal's structure and ground state.", "The gap of a halide in r²SCAN+rVV10 is typically 25 to 35% too narrow, by our tests.", "With spin–orbit coupling a gap in r²SCAN+rVV10 is usually too narrow, so it needn't be nearer the real one than the gap without."], "caution": "Some of these results are doubtful; see the notes after them.", "structure": {"cell": {"a": 4.772, "b": 6.858, "c": 14.501}, "sites": [["K", "4i", 0, 0, 0.3295], ["Na", "2a", 0, 0, 0], ["I", "2d", 0.5, 0, 0.5], ["I", "4j", 0.5, 0, 0.1524]], "relaxed_in": "r²SCAN+rVV10", "starting_structure": "a calculated one from the Alexandria database"}, "values": {"sites": {"K": {"Vzz_1e21_V_per_m2": 0.24, "asymmetry": 0.13, "isotope": "39K", "quadrupole_coupling_size_MHz": 0.353, "highest_NQR_line_MHz": 0.177}, "Na": {"Vzz_1e21_V_per_m2": 0.28, "asymmetry": 0.59, "isotope": "23Na", "quadrupole_coupling_size_MHz": 0.716, "highest_NQR_line_MHz": 0.378}, "I1": {"Vzz_1e21_V_per_m2": 5.37, "asymmetry": 0.86, "Vzz_axis": "along b (towards a neighbouring Na)", "isotope": "127I", "quadrupole_coupling_size_MHz": 89.3, "highest_NQR_line_MHz": 24.2}, "I2": {"Vzz_1e21_V_per_m2": -3.33, "asymmetry": 0.77, "Vzz_axis": "along b (towards a neighbouring K)", "isotope": "127I", "quadrupole_coupling_size_MHz": 55.4, "highest_NQR_line_MHz": 15.2}}}, "ground_state": {"method": "r²SCAN+rVV10", "program": "dft", "energy_above_hull_meV_per_atom": 14, "magnetic_order": "none"}, "notes_on_the_results": {"notes": ["By Löwdin's projections, I1's p orbital along the axis of Vzz holds 1.91 electrons, and the two across it 1.92 each on average; I2's p orbital along the axis of Vzz holds 1.92 electrons, and the two across it 1.91 each on average. These counts move charge from anions to cations, so they compare only between sites with like neighbours, and to about 0.03 electron. In our tests an imbalance of under 0.2 electron followed the gradient poorly.", "Where the asymmetry is near 1, Vzz's sign and axis say little."]}, "run_times": {"this_property": ["r²SCAN+rVV10 single point with electric field gradients (6 atoms, 160 k-points): 23 s on 4 vCPUs (Intel Xeon).", "r²SCAN+rVV10 single point (6 atoms, 160 k-points): 33 s on 4 vCPUs (Intel Xeon).", "Together these used 3.7 vCPU-minutes."]}}